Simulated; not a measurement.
{"series": "The ions of ReOₙ(NMe2), in the gas", "what_changes": "the number of O ligands, n", "about": "These values are gathered from the members' own records, and the series may have further members that aren't given here. A pair of members is compared in the methods that have both. The methods disagree on it if two put it in opposite orders, each by more than any stated margin, and it's otherwise too close to tell if one is within that margin. Signs are counted likewise. A percentage is null where the mean size is within the margin. Agreement between methods doesn't show that they're right.", "quantities": [{"quantity": "the vertical ionisation energy, in eV", "methods_and_checks": ["Single points in PySCF, in a triple-zeta basis with diffuse functions (quadruple zeta for CCSD(T)), on ωB97X-D3(BJ) structures, with a shared spin–orbit shift and, unless the value is vertical, zero-point energy. A member may never have been made. The check that follows covers only the members that are marked as within it. On 24 measured vertical ionisation energies of transition metals' compounds (d⁰ and d¹⁰ halides and oxides, metallocenes and two carbonyls), ωB97M-V is off by a mean of 0.22 eV (2.3%), which passes the limit of 5% that was set beforehand, as do its trends."], "members": [{"member": "Re(NMe2)", "ωB97M-V": 6.98, "PBE0-D3(BJ)": 6.56, "r²SCAN-D4": 6.46, "B2GP-PLYP-D3(BJ)": 6.79, "CCSD(T)": 6.83}, {"member": "ReO(NMe2)", "ωB97M-V": 7.54, "PBE0-D3(BJ)": 7.26, "r²SCAN-D4": 7.18, "B2GP-PLYP-D3(BJ)": 7.37, "CCSD(T)": 7.35}, {"member": "ReO2(NMe2)", "note": "In the reference determinant of B2GP-PLYP-D3(BJ), ReO2(NMe2)⁺ at the neutral's structure is a mixture of spins (⟨S²⟩ is 1.00, against 0.75 for a pure doublet), which makes B2GP-PLYP-D3(BJ) less sure.", "ωB97M-V": 8.55, "PBE0-D3(BJ)": 8.32, "r²SCAN-D4": 8.16, "B2GP-PLYP-D3(BJ)": 8.46, "CCSD(T)": 8.38}], "agreement": {"margin": 0.05, "all methods": {"on_each_member's_sign": {"agree": 3, "disagree": 0}, "on_each_pair's_order": {"agree": 3, "disagree": 0}}, "PBE0-D3(BJ) against ωB97M-V": {"on_each_member's_sign": {"agree": 3, "disagree": 0}, "on_each_pair's_order": {"agree": 3, "disagree": 0}, "mean_difference": -0.31, "mean_absolute_difference_as_percent_of_the_mean_size": 4.0, "mean_absolute_difference_in_changes_between_members_as_percent_of_their_mean_size": 12.1}, "r²SCAN-D4 against ωB97M-V": {"on_each_member's_sign": {"agree": 3, "disagree": 0}, "on_each_pair's_order": {"agree": 3, "disagree": 0}, "mean_difference": -0.423, "mean_absolute_difference_as_percent_of_the_mean_size": 5.5, "mean_absolute_difference_in_changes_between_members_as_percent_of_their_mean_size": 10.2}, "B2GP-PLYP-D3(BJ) against ωB97M-V": {"on_each_member's_sign": {"agree": 3, "disagree": 0}, "on_each_pair's_order": {"agree": 3, "disagree": 0}, "mean_difference": -0.15, "mean_absolute_difference_as_percent_of_the_mean_size": 2.0, "mean_absolute_difference_in_changes_between_members_as_percent_of_their_mean_size": 6.4}, "CCSD(T) against ωB97M-V": {"on_each_member's_sign": {"agree": 3, "disagree": 0}, "on_each_pair's_order": {"agree": 3, "disagree": 0}, "mean_difference": -0.17, "mean_absolute_difference_as_percent_of_the_mean_size": 2.2, "mean_absolute_difference_in_changes_between_members_as_percent_of_their_mean_size": 2.5}}}, {"quantity": "the adiabatic ionisation energy, in eV", "methods_and_checks": ["Single points in PySCF, in a triple-zeta basis with diffuse functions (quadruple zeta for CCSD(T)), on ωB97X-D3(BJ) structures, with a shared spin–orbit shift and, unless the value is vertical, zero-point energy. A member may never have been made. Each ion has the lowest form that any start reached. Other isomers weren't searched for, and may lie lower. The check that follows covers only the members that are marked as within it. On 23 measured adiabatic ionisation energies of transition metals' compounds (small oxides, carbonyls, Cp compounds and three monofluorides), ωB97M-V is off by a mean of 0.22 eV (2.9%), which passes the limit of 5% that was set beforehand, as do its trends."], "members": [{"member": "Re(NMe2)", "note": "The quartet of Re(NMe2)⁺ lies too close to its sextet to be sure of its spin.", "ωB97M-V": 6.95, "PBE0-D3(BJ)": 6.53, "r²SCAN-D4": 6.43, "B2GP-PLYP-D3(BJ)": 6.76, "CCSD(T)": 6.81}, {"member": "ReO(NMe2)", "ωB97M-V": 7.47, "PBE0-D3(BJ)": 7.21, "r²SCAN-D4": 7.14, "B2GP-PLYP-D3(BJ)": 7.28, "CCSD(T)": 7.33}, {"member": "ReO2(NMe2)", "ωB97M-V": 8.46, "PBE0-D3(BJ)": 8.25, "r²SCAN-D4": 8.1, "B2GP-PLYP-D3(BJ)": 8.34, "CCSD(T)": 8.34}], "agreement": {"margin": 0.05, "all methods": {"on_each_member's_sign": {"agree": 3, "disagree": 0}, "on_each_pair's_order": {"agree": 3, "disagree": 0}}, "PBE0-D3(BJ) against ωB97M-V": {"on_each_member's_sign": {"agree": 3, "disagree": 0}, "on_each_pair's_order": {"agree": 3, "disagree": 0}, "mean_difference": -0.297, "mean_absolute_difference_as_percent_of_the_mean_size": 3.9, "mean_absolute_difference_in_changes_between_members_as_percent_of_their_mean_size": 13.9}, "r²SCAN-D4 against ωB97M-V": {"on_each_member's_sign": {"agree": 3, "disagree": 0}, "on_each_pair's_order": {"agree": 3, "disagree": 0}, "mean_difference": -0.403, "mean_absolute_difference_as_percent_of_the_mean_size": 5.3, "mean_absolute_difference_in_changes_between_members_as_percent_of_their_mean_size": 12.6}, "B2GP-PLYP-D3(BJ) against ωB97M-V": {"on_each_member's_sign": {"agree": 3, "disagree": 0}, "on_each_pair's_order": {"agree": 3, "disagree": 0}, "mean_difference": -0.167, "mean_absolute_difference_as_percent_of_the_mean_size": 2.2, "mean_absolute_difference_in_changes_between_members_as_percent_of_their_mean_size": 4.6}, "CCSD(T) against ωB97M-V": {"on_each_member's_sign": {"agree": 3, "disagree": 0}, "on_each_pair's_order": {"agree": 3, "disagree": 0}, "mean_difference": -0.133, "mean_absolute_difference_as_percent_of_the_mean_size": 1.7, "mean_absolute_difference_in_changes_between_members_as_percent_of_their_mean_size": 1.3}}}, {"quantity": "the adiabatic electron affinity, in eV", "methods_and_checks": ["Single points in PySCF, in a triple-zeta basis with diffuse functions (quadruple zeta for CCSD(T)), on ωB97X-D3(BJ) structures, with a shared spin–orbit shift and, unless the value is vertical, zero-point energy. A member may never have been made. Each ion has the lowest form that any start reached. Other isomers weren't searched for, and may lie lower. The check that follows covers only the members that are marked as within it. On 36 measured adiabatic electron affinities of transition metals' compounds (mostly oxides and carbonyls, with only two halides), ωB97M-V is off by a mean of 0.20 eV (9.8%), which passes the limit of 12% that was set beforehand, as do its trends."], "members": [{"member": "Re(NMe2)", "ωB97M-V": 0.64, "PBE0-D3(BJ)": 0.65, "r²SCAN-D4": 0.67, "B2GP-PLYP-D3(BJ)": 0.57, "CCSD(T)": 0.78}, {"member": "ReO(NMe2)", "ωB97M-V": 1.24, "PBE0-D3(BJ)": 1.17, "r²SCAN-D4": 1.14, "B2GP-PLYP-D3(BJ)": 1.24, "CCSD(T)": 1.33}, {"member": "ReO2(NMe2)", "ωB97M-V": 1.41, "PBE0-D3(BJ)": 1.31, "r²SCAN-D4": 1.21, "B2GP-PLYP-D3(BJ)": 1.13, "CCSD(T)": 1.26}], "agreement": {"margin": 0.05, "all methods": {"on_each_member's_sign": {"agree": 3, "disagree": 0}, "on_each_pair's_order": {"agree": 2, "disagree": 1}}, "PBE0-D3(BJ) against ωB97M-V": {"on_each_member's_sign": {"agree": 3, "disagree": 0}, "on_each_pair's_order": {"agree": 3, "disagree": 0}, "mean_difference": -0.0533, "mean_absolute_difference_as_percent_of_the_mean_size": 5.5, "mean_absolute_difference_in_changes_between_members_as_percent_of_their_mean_size": 14.3}, "r²SCAN-D4 against ωB97M-V": {"on_each_member's_sign": {"agree": 3, "disagree": 0}, "on_each_pair's_order": {"agree": 3, "disagree": 0}, "mean_difference": -0.09, "mean_absolute_difference_as_percent_of_the_mean_size": 10.0, "mean_absolute_difference_in_changes_between_members_as_percent_of_their_mean_size": 29.9}, "B2GP-PLYP-D3(BJ) against ωB97M-V": {"on_each_member's_sign": {"agree": 3, "disagree": 0}, "on_each_pair's_order": {"agree": 2, "disagree": 1}, "mean_difference": -0.117, "mean_absolute_difference_as_percent_of_the_mean_size": 10.6, "mean_absolute_difference_in_changes_between_members_as_percent_of_their_mean_size": 36.4}, "CCSD(T) against ωB97M-V": {"on_each_member's_sign": {"agree": 3, "disagree": 0}, "on_each_pair's_order": {"agree": 2, "disagree": 1}, "mean_difference": 0.0267, "mean_absolute_difference_as_percent_of_the_mean_size": 11.6, "mean_absolute_difference_in_changes_between_members_as_percent_of_their_mean_size": 37.7}}}, {"quantity": "the peak of the total cross section for ionisation by electrons, in Å²", "methods_and_checks": ["The binary-encounter-Bethe (BEB) model, on PySCF's Hartree–Fock orbitals with its threshold moved to DFT's ionisation energy, or on G₀W₀'s levels from ωB97X-D3(BJ). Both have core potentials beyond Ne. On 1 measured peak cross section of a transition metal's compound, BEB on Hartree–Fock's levels is off by 0.30 Å² (2.0%), but that is too few to judge."], "members": [{"member": "Re(NMe2)", "BEB on Hartree–Fock's levels": 13.4, "BEB on G₀W₀'s levels": 16.4}, {"member": "ReO(NMe2)", "BEB on Hartree–Fock's levels": 13.7, "BEB on G₀W₀'s levels": 16.1}, {"member": "ReO2(NMe2)", "BEB on Hartree–Fock's levels": 13.9, "BEB on G₀W₀'s levels": 16.2}], "agreement": {"BEB on G₀W₀'s levels against BEB on Hartree–Fock's levels": {"on_each_member's_sign": {"agree": 3, "disagree": 0}, "on_each_pair's_order": {"agree": 1, "disagree": 2}, "mean_difference": 2.57, "mean_absolute_difference_as_percent_of_the_mean_size": 18.8, "mean_absolute_difference_in_changes_between_members_as_percent_of_their_mean_size": 140.0}}}, {"quantity": "the mean static electronic polarisability, in Å³", "methods_and_checks": ["ωB97M-V without its VV10 term, in PySCF, with all electrons in x2c-TZVPPall and diffuse functions. The polarisability is the electronic part alone, from the dipole in small static fields. The check that follows covers only the members that are marked as within it. On 16 measured polarisabilities (of hydrides, halides, three metallocenes and OsO4), ωB97M-V is off by a mean of 0.31 Å³ (3.6%), which passes the limit of 6% that was set beforehand, as do its trends."], "members": [{"member": "Re(NMe2)", "ωB97M-V": 14.9}, {"member": "ReO(NMe2)", "ωB97M-V": 13.2}, {"member": "ReO2(NMe2)", "ωB97M-V": 12.0}]}]}